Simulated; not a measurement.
{"formula": "RbMn(CN)3", "space_group": "P2_1/c", "property": "a calculation that gave no result", "of": {"calculation": "a core-hole calculation", "settings": {"element": "Mn", "functional": "hse06"}}, "method": {"name": "a core-hole calculation in HSE06, for the crystal as relaxed in r²SCAN", "program": "dft"}, "notes": ["The remaining notes are on the crystal's structure and ground state.", "r²SCAN can choose the wrong magnetic order, or give one to a crystal that really has none."], "caution": "The crystal's structure or ground state is in some doubt; see the notes after the results.", "structure": {"cell": {"a": 6.989, "b": 7.459, "c": 12.346, "beta": 123.81}, "sites": [["Rb", "4e", 0.2272, 0.0632, 0.7471], ["Mn", "2a", 0, 0, 0], ["Mn", "2d", 0.5, 0, 0.5], ["C", "4e", 0.2548, 0.1528, 0.4731], ["C", "4e", 0.3227, 0.7152, 0.9719], ["C", "4e", 0.3644, 0.0103, 0.3151], ["N", "4e", 0.1074, 0.2475, 0.4575], ["N", "4e", 0.2154, 0.6546, 0.4547], ["N", "4e", 0.2849, 0.0204, 0.203]], "relaxed_in": "r²SCAN", "starting_structure": "a measured one from the Crystallography Open Database"}, "ground_state": {"method": "r²SCAN", "program": "dft", "energy_above_hull_meV_per_atom": 114, "magnetic_order": "ferrimagnetic"}, "notes_on_the_results": {"notes": ["The DFT code gave no binding energy, since with the hole the supercell's moments or occupations changed by more than it allows for a hole.", "The remaining notes are on the crystal's structure and ground state.", "Without a U, the gap in r²SCAN of a compound with moments on an open d shell can be several times too narrow."]}, "run_times": {"this_calculation": ["HSE06 single point (32 atoms, 16 k-points, spin-polarised): 96 s on 16 vCPUs (AMD EPYC).", "PBEsol+U DFPT permittivity and Born charges with their ground state (32 atoms, 72 k-points, further k-points of its own for the field's response, spin-polarised): 8.4 min on 16 vCPUs (AMD EPYC).", "pydefect, image-charge correction: 3 s on 4 vCPUs (AMD EPYC).", "HSE06 ΔSCF core-level binding energy from a ground state and a core-hole run, with its final state rejected (64 atoms, 8 k-points, spin-polarised): 4.5 h on 32 vCPUs (Intel Xeon).", "Together these used 145 vCPU-hours."]}}